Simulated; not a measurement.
{"defect": "C in place of N", "place": "in the electrode's outer plane at interface 1", "stack": "monoclinic HfO₂(010) between TiN(001) electrodes with 3.7 more O per nm²", "series": ["The electrode's outermost N site at interface 1, in a stack of monoclinic HfO₂(010) between TiN(001) electrodes with 3.7 more O per nm², by what takes it", "C in place of N, in a stack of monoclinic HfO₂(010) between TiN(001) electrodes with 3.7 more O per nm², by its depth"], "model": "The clean cell has 296 atoms and an area of 107 Å², with sides of 10.6 and 10.7 Å. It repeats the electrode and the oxide with no vacuum, so it's a shorted capacitor with two interfaces, whose outer planes of metal are 21.8 Å apart. The electrode is 5 atomic planes of rock-salt TiN(001). It's strained by +2.5% and −3.0% in the plane, to fit the oxide, which has r²SCAN's lattice. The oxide has 4 O atoms beyond its formula for each interface. From interface 1 to 2, its planes of 8 cations have 12, 16, 16, 16, 16, 16, 16 and 12 O atoms before, between and after them. The learned potential PET-MAD annealed its faces from 2200 K, with springs that kept the electrode whole and the layers from mixing. r²SCAN took the lowest of 3 such stacks, tried 14 local disturbances on it (none of the last round lowered it by over 0.06 eV), and relaxed its atoms and period. It is one model, and a real interface has many structures. ", "method": "Plane-wave PAW DFT, with waves that fade out about a cutoff of 510 eV and end at 561, a shifted 2×2×1 k-mesh and 0.2 eV of Gaussian smearing, extrapolated to none. The meta-GGA r²SCAN relaxed all the atoms. The screened hybrid HSE06, the meta-GGA LAK and the GGA PBEsol are single points on its structures. Each functional's last run had a search for lower electronic states, and a free spin unless a note says otherwise. A hybrid gives the oxide the widest gap of these, and is the least suited to the metal. The learned potential PET-MAD relaxed 11 starts at this site. r²SCAN relaxed 1 of the resulting forms. Before r²SCAN's lowest form was chosen, another learned potential relaxed 64 distortions of the best so far, which gave no new form to try. The lattice is the clean stack's. Every formation energy includes r²SCAN's step to a 4×4×1 mesh, which is −0.03 eV. The oxide's band edges are its bulk's in the same functional, lined up by the potential at its inner atoms. The cell is neutral, so any charge on the defect comes from the electrodes, whose Fermi level sets it. Every value is for this cell's 9.4 × 10¹³ defects per cm², with no correction to a lone defect. Inside the oxide that density favours smaller charges, lowers a positive defect's levels and raises a negative one's. No value has vibrations or temperature.", "known_errors": "Against 10 measured barriers for electrons, in stacks with stoichiometric interfaces, HSE06 was 1.34 eV off on average (42% of their size), mostly too low. That failed our check, as it did no better between like cases than predicting no change. Against 8 measured barriers for electrons, in stacks with oxidised interfaces, HSE06 was 0.80 eV off on average (25% of their size), mostly too low. That failed our check, as it did no better between like cases than predicting no change. A defect's shift of the barrier had the measured sign in 9 of 9 cases in HSE06, as a median over sites, though 7 of those medians were under 0.1 eV. No formation energy or size of a shift was checked. Where this model's barriers differ from a real gate's, a defect inside the oxide can take another charge there, and its energy differs by about its charge times that. In r²SCAN, doubling the cell's area (at one k-point) lowered the formation energies of charged defects inside the oxide by 0.07 to 0.21 eV in HfO₂ (four cases, averaging 3.5% of their mean size) and by 0.4 to 0.5 eV in SiO₂ (three, 23%). It moved two in amorphous Al₂O₃ by −0.1 and +0.7 eV, the second of which had rebuilt the small cell's glass, and two at an interface by up to 0.06 eV. A harder search, from other random starts, agreed within 0.02 eV in 22 of 23 sampled cases, and lowered one O vacancy in a glass by 1.4 eV (23%). Both used only PET-MAD. Further starts from another learned potential lowered 5 of 50 cases by over 0.1 eV, by a median of 0.4 eV (19%) and up to 4.8, and the method says whether this case had those. No search annealed, so a lower form can still be missed, above all in a glass.", "conventions": "A formation energy exchanges atoms with graphite and N₂ molecules. A solid element has its r²SCAN structure and no spin. Edges and peaks count from the Fermi level, and the near atoms' places from the defect, with z rising through the oxide from interface 1 to 2. The barrier runs from the Fermi level to the oxide's conduction edge. The bands' shift fades towards a far electrode because the two are shorted. The barrier's shift follows that of the bands back to the nearer interface, and a positive one raises the electrode's effective work function.", "the_site_in_the_clean_stack_in_r²SCAN": [{"atom": "N107", "bonds_angstrom": ["Ti 2.08", "Ti 2.08", "Ti 2.11", "Ti 2.12", "Ti 2.14"], "bader_charge": -1.68}], "formation_energy_eV": {"HSE06": 1.93, "LAK": 2.2, "r²SCAN": 2.21, "PBEsol": 2.33}, "electron_barrier_of_the_clean_interface_eV": {"HSE06": 1.96, "LAK": 1.81, "r²SCAN": 1.71, "PBEsol": 1.47}, "shift_of_that_barrier_eV": {"HSE06": 0.0, "LAK": 0.0, "r²SCAN": 0.0, "PBEsol": 0.0}, "agreement_of_the_functionals": {"formation_energy": "the same sign in all, with a spread of 0.40 eV, or 18% of its mean size", "shift_of_the_barrier": "within 0.02 eV of zero in all, with a spread of 0.00 eV"}, "relaxed_structure": {"r²SCAN": {"bonds_angstrom": {"C297": {"Ti111": 2.08, "Ti119": 2.08, "Ti118": 2.1, "Ti112": 2.12, "Ti92": 2.13}}, "largest_move_of_a_host_atom_angstrom": {"within 5 Å": 0.04, "beyond": 0.02}, "near_atoms_angstrom": {"C297": [0.0, 0.0, 0.0], "Ti111": [0.22, 2.07, 0.07], "Ti119": [-0.23, -2.06, 0.18], "Ti118": [2.08, -0.3, 0.07], "Ti112": [-2.09, 0.34, 0.08], "Ti92": [-0.02, 0.01, -2.13], "O128": [-0.18, 2.13, 1.97], "N106": [2.32, 1.76, -0.05], "N108": [-2.39, -1.69, -0.06], "O124": [-2.15, -0.03, 2.0], "N88": [2.04, -0.37, -2.09], "N89": [-0.33, -2.08, -2.09], "N80": [-2.08, 0.43, -2.08], "N79": [0.28, 2.13, -2.1], "N116": [1.75, -2.48, -0.02], "N100": [-1.78, 2.54, -0.13], "O292": [0.01, -2.31, 2.09]}}}, "electrons": {"HSE06": {"oxide_edges_nearest_the_defect_in_the_clean_stack_eV": {"valence": -3.72, "conduction": 1.96}, "bader_charges": {"C297": -1.79, "Ti111": 2.04, "Ti119": 2.05, "Ti118": 2.04, "Ti112": 2.05, "Ti92": 1.89}, "their_changes_from_the_clean_stack": {"Ti111": -0.04, "Ti119": -0.05, "Ti118": -0.04, "Ti112": -0.03, "Ti92": -0.02}, "spin_on_the_near_atoms_muB": 0.0, "shift_of_the_oxide's_bands_eV_by_distance_from_that_interface": {"4 Å": 0.01, "8 Å": 0.0, "11 Å": -0.01, "14 Å": -0.01, "17 Å": 0.0}}, "LAK": {"oxide_edges_nearest_the_defect_in_the_clean_stack_eV": {"valence": -2.99, "conduction": 1.81}, "bader_charges": {"C297": -1.85, "Ti111": 2.06, "Ti119": 2.06, "Ti118": 2.05, "Ti112": 2.06, "Ti92": 1.91}, "their_changes_from_the_clean_stack": {"Ti111": -0.04, "Ti119": -0.04, "Ti118": -0.03, "Ti112": -0.02, "Ti92": -0.01}, "spin_on_the_near_atoms_muB": 0.0, "shift_of_the_oxide's_bands_eV_by_distance_from_that_interface": {"4 Å": 0.01, "8 Å": -0.01, "11 Å": -0.01, "14 Å": -0.01, "17 Å": -0.01}}, "r²SCAN": {"oxide_edges_nearest_the_defect_in_the_clean_stack_eV": {"valence": -2.87, "conduction": 1.71}, "bader_charges": {"C297": -1.74, "Ti111": 1.99, "Ti119": 2.0, "Ti118": 1.98, "Ti112": 1.99, "Ti92": 1.84}, "their_changes_from_the_clean_stack": {"Ti111": -0.04, "Ti119": -0.04, "Ti118": -0.03, "Ti112": -0.03, "Ti92": -0.02}, "spin_on_the_near_atoms_muB": 0.0, "shift_of_the_oxide's_bands_eV_by_distance_from_that_interface": {"4 Å": 0.01, "8 Å": -0.01, "11 Å": -0.01, "14 Å": -0.01, "17 Å": -0.01}}, "PBEsol": {"oxide_edges_nearest_the_defect_in_the_clean_stack_eV": {"valence": -2.5, "conduction": 1.47}, "bader_charges": {"C297": -1.62, "Ti111": 1.87, "Ti119": 1.89, "Ti118": 1.87, "Ti112": 1.88, "Ti92": 1.73}, "their_changes_from_the_clean_stack": {"Ti111": -0.04, "Ti119": -0.05, "Ti118": -0.04, "Ti112": -0.03, "Ti92": -0.02}, "spin_on_the_near_atoms_muB": 0.0, "shift_of_the_oxide's_bands_eV_by_distance_from_that_interface": {"4 Å": 0.01, "8 Å": -0.01, "11 Å": -0.01, "14 Å": -0.01, "17 Å": -0.01}}}, "run_times": ["search of the defect's forms with the learned potential PET-MAD (296 atoms): 156 s on 16 vCPUs (AMD EPYC).", "relaxation with r²SCAN, 2 runs (296 atoms): 136 to 383 s each on 16 vCPUs (AMD EPYC, Intel Xeon 6975P-C).", "single point with r²SCAN, 4 runs (296 atoms): 256 to 1,442 s each on 32 vCPUs (AMD EPYC, Intel Xeon).", "relaxations with a learned potential, and not DFT (296 atoms): 13 s on one shared H100.", "single point with HSE06, 2 runs (296 atoms): 221 to 259 s each on one H100.", "single point with LAK, 2 runs (296 atoms): 731 to 1,675 s each on 32 vCPUs (AMD EPYC, Intel Xeon).", "single point with PBEsol, 2 runs (296 atoms): 474 to 1,901 s each on 32 vCPUs (AMD EPYC, AMD EPYC 9755)."]}